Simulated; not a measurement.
{"formula": "SrMg2O3", "space_group": "Immm", "property": "surface energy and band edges", "of": {"face": "(0 1 1)", "termination": "half a plane of Sr, with O at 0.78 Å beneath it as cut"}, "method": {"name": "r²SCAN on a slab, with HSE06 for the band edges that are marked so", "program": "dft", "known_error": "In our tests on ten faces, ionisation energies were on average 0.4 eV off in HSE06 and 0.8 in r²SCAN, and up to 1.1 and 1.7 too low (MgO), and seven faces' affinities 0.3 and 0.4 eV off on average, and up to 0.9 and 1.2; the surface energy is untested."}, "notes": ["The band edges are the crystal's own, and leave out the face's states in the gap.", "The cut leaves half of one plane on each side, and a face that ends in a whole plane can have very different values.", "The cut breaks 21.0 Sr–O (2.66 to 2.71 Å) and 10.5 Mg–O (2.07 Å) bonds per nm², for the two new faces together.", "The slab is bare and stoichiometric. A learned potential (PET-OMat) chose its cut and starting positions, from which r²SCAN relaxed it, with its middle held. A reconstruction may have been missed.", "The remaining notes are on the crystal's structure and ground state.", "The gap in r²SCAN is typically 20 to 30% too narrow, by our tests."], "caution": "Some of these results are doubtful; see the notes after them.", "values": {"surface_energy_J_per_m2": 1.25, "ionisation_energy_eV": 3.69, "electron_affinity_eV": -0.41, "ionisation_energy_hse06_eV": 4.34, "electron_affinity_hse06_eV": -0.64, "gap_at_face_eV": 2.97, "empty_surface_states_below_conduction_bottom_eV": 1.13, "tensile_surface_stress_averaged_over_directions_N_per_m": 1.0, "outer_atoms_move_out_from_slab_middle_A": {"Sr": -0.28}}, "structure": {"cell": {"a": 3.354, "b": 4.139, "c": 10.55}, "sites": [["Sr", "2a", 0, 0, 0], ["Mg", "4i", 0, 0, 0.3104], ["O", "2c", 0.5, 0.5, 0], ["O", "4j", 0.5, 0, 0.2014]], "relaxed_in": "r²SCAN", "starting_structure": "a calculated one from the Open Quantum Materials Database", "slab": {"atoms": 72, "thickness_A": 23.1, "surface_cell": {"a": 5.91, "b": 6.71, "gamma": 106.5}}}, "ground_state": {"method": "r²SCAN", "program": "dft", "energy_above_hull_meV_per_atom": 70, "magnetic_order": "none"}, "notes_on_the_results": {"notes": ["The lowest of the face's empty states lies only 0.72 eV under the vacuum level, and so may reach well outside the face.", "The remaining notes are on the crystal's structure and ground state.", "The crystal's relaxation began in space group Pmmn with 12 atoms in the primitive cell, and ended within 0.03 Å of the higher symmetry of space group Immm."]}, "run_times": {"this_property": ["The learned potential PET-OMat, first guess at the structure, which DFT may not use (6 atoms): 9 s on 4 vCPUs (AMD EPYC).", "The learned potential PET-OMat, screening and relaxations of candidate slabs, 3 runs (at most 128 atoms): from 49 s (1 face) to 4.0 min (13 faces) on 16 vCPUs, summing to 5.6 min.", "r²SCAN relaxation in a fixed cell (30 atoms, 10 k-points, cell with vacuum, 5 steps): 12 s on 16 vCPUs (Intel Xeon).", "r²SCAN single point, 4 runs: from 3 s (6 atoms, 150 k-points) to 22 s (30 atoms, 12 k-points, cell with vacuum) on 4 vCPUs (AMD EPYC), summing to 41 s.", "r²SCAN relaxation in a fixed cell, 4 runs (cell with vacuum): from 12 s (24 atoms, 20 k-points, 3 steps) to 27 s (72 atoms, 9 k-points, 3 steps) on 16 vCPUs (AMD EPYC), summing to 81 s.", "r²SCAN relaxation in a fixed cell (18 atoms, 20 k-points, cell with vacuum, 3 steps): 19 s on 4 vCPUs (AMD EPYC).", "r²SCAN single point, 6 runs (cell with vacuum): from 11 s (18 atoms, 12 k-points) to 41 s (48 atoms, 12 k-points) on 4 vCPUs (AMD EPYC), summing to 2.3 min.", "r²SCAN single point, 3 runs (cell with vacuum): from 11 s (48 atoms, 6 k-points) to 33 s (72 atoms, 12 k-points) on 16 vCPUs (AMD EPYC), summing to 68 s.", "r²SCAN single point with band energies, 3 runs (cell with vacuum): from 15 s (24 atoms, 30 k-points, bands at 44 k-points) to 69 s (72 atoms, 12 k-points, bands at 29 k-points) on 16 vCPUs (AMD EPYC), summing to 1.9 min.", "r²SCAN single point with band energies, 2 runs (6 atoms, bands at 1 k-point): 5 s (72 k-points) and 5 s (135 k-points) on 4 vCPUs (AMD EPYC).", "HSE06 single point with band energies (6 atoms, 72 k-points, bands at 1 k-point): 7 s on 16 vCPUs (AMD EPYC).", "HSE06 single point, 3 runs (cell with vacuum): from 15 s (18 atoms, 12 k-points) to 58 s (48 atoms, 6 k-points) on 16 vCPUs (AMD EPYC), summing to 1.8 min.", "Together these used 3.5 vCPU-hours.", "These runs were for 3 cuts of its faces together."]}}